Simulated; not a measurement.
{"material": "amorphous Sc₀.₉B₀.₁O₁.₅ on GaSb", "family": "amorphous insulators on silicon, germanium and other cubic channels", "design": {"channel": "GaSb", "host": "Sc", "guest": "B", "share": 0.1, "nitrogen": 0}, "what": "one periodic stack of amorphous Sc₀.₉B₀.₁O₁.₅ and GaSb(001), with two interfaces", "formula": "Ga48Sc59B7O111Sb40", "method": "A stack is periodic, with two abrupt interfaces on GaSb(001), and has no native oxide, interlayer, hydrogen or fixed charge. Both of the channel's faces end in Ga. The insulator has just enough extra anions to take the electrons of the faces' cut bonds. The insulator was melted and quenched between the faces by the learned potential PET-MAD, with every mass set to 25 u, under restraints that keep the channel whole, its back bonds free of anions, the anions apart and the film unpolarised. Then r²SCAN relaxed it for up to about eight steps at one k-point, with the channel's inner planes held, and lined up the two sides by the potentials at their atoms. The insulator's edges are medians over 6 cells of the glass alone, which PET-MAD quenched and r²SCAN relaxed. They are from PBE0 with 1/ε∞ of exact exchange, in one snapshot of PET-MAD's zero-point and 300 K vibrations. The channel's edges are HSE06's at r²SCAN's lattice, with the valence edge raised as spin–orbit coupling raises r²SCAN's. The code is our DFT code, but for the channel's lattice and spin–orbit shift and the glass's ε∞, which are VASP's.", "check_against_measurements": {"summary": "This method failed its check, against internal photoemission from one group on 12 channels and photoemission from seven groups on silicon. Between channels, a change in the insulator's conduction edge over the channel's valence edge was 0.68 eV off (root mean square), where 0.5 was allowed and predicting no change gives 0.70. A change of insulator was 0.69 eV off for electrons, against 0.64, and 0.87 for holes, against 0.92. Without silica, both were about twice as far off as predicting no change. Against internal photoemission, the conduction edges of insulators other than silica lay 0.5 eV too low on silicon, on average, and 0.5 eV too high on germanium. Barriers for holes were 0.7 eV too high on average, and Al₂O₃'s and HfO₂'s on silicon 0.9 to 2.3 eV too high. Nine of the alloy channels weren't compared, SiGe among them. The channel's gap, which the barrier for electrons subtracts, is unchecked, as are the density, the permittivity and the bonds.", "properties": {}}, "caveats": ["The potential feels no long-range field, and it sets where the ions near the interface end up, and so the interface's dipole. Melting eight pairs again in r²SCAN moved their mean barriers by up to 0.7 eV, and the standard errors leave that out.", "A stack has a gap if r²SCAN gives it over 0.3 eV at its one k-point. The others are averaged in, and the mean is unsound if they are the majority.", "By our own rule, a cell is partly crystallised if its cations' strongest Bragg peak is over half a perfect crystal's. Glassy ones have 0.15 to 0.4 of it, and some lie between.", "The hybrid's gaps of these glasses can miss those of real films by about 2 eV either way. Silica's is 9.9 eV against a measured 8.9 (Afanas'ev and Stesmans, 2000)."], "this_stack": {"electron_barrier_ev": 2.574, "hole_barrier_ev": 2.959, "r2scan_gap_at_one_k_point_ev": 1.032}, "mean_of_all_stacks": {"electron_barrier_ev": 2.213, "hole_barrier_ev": 3.32, "percent_with_a_gap": 100.0}, "partly_crystallised": false, "strongest_bragg_peak_of_the_cations": 0.188, "mean_atom_of_the_channel_faces": {"bonds_to_insulator_anions": 1.812, "bonds_to_insulator_cations": 0.062, "bonds_along_the_face": 0.0, "share_with_under_four_bonds": 0.188}, "largest_force_left_ev_angstrom": 0.108, "quench_ps": 13.8, "structure_from_learned_potential": {"lattice_angstrom": [[12.272, 0.0, 0.0], [0.0, 12.272, 0.0], [0.0, 0.0, 34.033]], "sites_fractional": [["Ga", 0.9784, 0.9718, 0.4478], ["Ga", 0.2089, 0.2246, 0.4514], ["Ga", 0.957, 0.5097, 0.465], ["Ga", 0.2731, 0.7723, 0.4545], ["Ga", 0.4603, 0.9737, 0.4506], ["Ga", 0.7925, 0.2769, 0.4648], ["Ga", 0.5085, 0.527, 0.4435], ["Ga", 0.7749, 0.7782, 0.4531], ["Sb", 0.1084, 0.3856, 0.414], ["Sb", 0.3613, 0.1235, 0.4075], ["Sb", 0.1288, 0.8712, 0.4044], ["Sb", 0.3595, 0.6266, 0.4033], ["Sb", 0.631, 0.3688, 0.4137], ["Sb", 0.8741, 0.1311, 0.4106], ["Sb", 0.6254, 0.8839, 0.4078], ["Sb", 0.8653, 0.6248, 0.4074], ["Ga", 0.0026, 0.2534, 0.3634], ["Ga", 0.2474, 0.9984, 0.3593], ["Ga", 0.999, 0.745, 0.3617], ["Ga", 0.2399, 0.491, 0.3616], ["Ga", 0.4996, 0.2494, 0.3639], ["Ga", 0.7502, 0.0045, 0.3619], ["Ga", 0.5011, 0.7516, 0.362], ["Ga", 0.7454, 0.496, 0.3622], ["Sb", 0.125, 0.125, 0.3155], ["Sb", 0.375, 0.375, 0.3155], ["Sb", 0.125, 0.625, 0.3155], ["Sb", 0.375, 0.875, 0.3155], ["Sb", 0.625, 0.125, 0.3155], ["Sb", 0.875, 0.375, 0.3155], ["Sb", 0.625, 0.625, 0.3155], ["Sb", 0.875, 0.875, 0.3155], ["Ga", 0.0, 0.0, 0.2704], ["Ga", 0.25, 0.25, 0.2704], ["Ga", 0.0, 0.5, 0.2704], ["Ga", 0.25, 0.75, 0.2704], ["Ga", 0.5, 0.0, 0.2704], ["Ga", 0.75, 0.25, 0.2704], ["Ga", 0.5, 0.5, 0.2704], ["Ga", 0.75, 0.75, 0.2704], ["Sb", 0.125, 0.375, 0.2254], ["Sb", 0.375, 0.125, 0.2254], ["Sb", 0.125, 0.875, 0.2254], ["Sb", 0.375, 0.625, 0.2254], ["Sb", 0.625, 0.375, 0.2254], ["Sb", 0.875, 0.125, 0.2254], ["Sb", 0.625, 0.875, 0.2254], ["Sb", 0.875, 0.625, 0.2254], ["Ga", 0.0, 0.25, 0.1803], ["Ga", 0.25, 0.0, 0.1803], ["Ga", 0.0, 0.75, 0.1803], ["Ga", 0.25, 0.5, 0.1803], ["Ga", 0.5, 0.25, 0.1803], ["Ga", 0.75, 0.0, 0.1803], ["Ga", 0.5, 0.75, 0.1803], ["Ga", 0.75, 0.5, 0.1803], ["Sb", 0.125, 0.125, 0.1352], ["Sb", 0.375, 0.375, 0.1352], ["Sb", 0.125, 0.625, 0.1352], ["Sb", 0.375, 0.875, 0.1352], ["Sb", 0.625, 0.125, 0.1352], ["Sb", 0.875, 0.375, 0.1352], ["Sb", 0.625, 0.625, 0.1352], ["Sb", 0.875, 0.875, 0.1352], ["Ga", 0.0046, 0.0026, 0.0887], ["Ga", 0.2529, 0.2481, 0.0892], ["Ga", 0.0055, 0.4962, 0.0913], ["Ga", 0.2455, 0.758, 0.0875], ["Ga", 0.4964, 0.0047, 0.0928], ["Ga", 0.7392, 0.26, 0.0884], ["Ga", 0.5058, 0.4999, 0.0865], ["Ga", 0.7544, 0.7419, 0.0905], ["Sb", 0.1258, 0.3749, 0.0434], ["Sb", 0.4002, 0.1438, 0.0451], ["Sb", 0.1391, 0.8988, 0.0387], ["Sb", 0.3894, 0.6457, 0.0433], ["Sb", 0.643, 0.3951, 0.0342], ["Sb", 0.8748, 0.139, 0.048], ["Sb", 0.6176, 0.8725, 0.0529], ["Sb", 0.9011, 0.6339, 0.0466], ["Ga", 0.9684, 0.2812, 0.9983], ["Ga", 0.3099, 0.0083, 0.9967], ["Ga", 0.9864, 0.7937, 0.9986], ["Ga", 0.251, 0.5218, 0.008], ["Ga", 0.5138, 0.269, 0.9891], ["Ga", 0.7725, 0.9759, 0.0161], ["Ga", 0.4927, 0.7985, 0.994], ["Ga", 0.8153, 0.5142, 0.991], ["O", 0.7053, 0.5392, 0.6409], ["O", 0.8291, 0.1379, 0.676], ["Sc", 0.0864, 0.2851, 0.786], ["O", 0.0273, 0.6919, 0.8184], ["Sc", 0.0887, 0.5673, 0.8549], ["O", 0.6249, 0.126, 0.7004], ["O", 0.335, 0.0955, 0.728], ["O", 0.9088, 0.4027, 0.9692], ["O", 0.8655, 0.3996, 0.4854], ["O", 0.2799, 0.1537, 0.648], ["O", 0.5039, 0.9769, 0.9039], ["O", 0.2098, 0.7645, 0.503], ["O", 0.7823, 0.6189, 0.9529], ["Sc", 0.8192, 0.3997, 0.6409], ["Sc", 0.7311, 0.2588, 0.7181], ["O", 0.8971, 0.7245, 0.6838], ["O", 0.2542, 0.5404, 0.9558], ["O", 0.4134, 0.8308, 0.4624], ["O", 0.6907, 0.9345, 0.5506], ["O", 0.8767, 0.2718, 0.6011], ["Sc", 0.0103, 0.793, 0.8911], ["B", 0.2655, 0.5363, 0.7823], ["O", 0.8239, 0.846, 0.6107], ["Sc", 0.1465, 0.0683, 0.636], ["Sc", 0.2846, 0.4767, 0.7095], ["O", 0.301, 0.9847, 0.5276], ["O", 0.9333, 0.7645, 0.5491], ["O", 0.2307, 0.2881, 0.8141], ["Sc", 0.5268, 0.7532, 0.4997], ["O", 0.0933, 0.1661, 0.7472], ["O", 0.776, 0.2191, 0.5155], ["Sc", 0.5239, 0.8329, 0.6887], ["Sc", 0.2503, 0.542, 0.6165], ["O", 0.1812, 0.5503, 0.6691], ["O", 0.9879, 0.4234, 0.6437], ["Sc", 0.2953, 0.6405, 0.9078], ["Sc", 0.2905, 0.9326, 0.7286], ["O", 0.3992, 0.3117, 0.9558], ["Sc", 0.6217, 0.8661, 0.7808], ["O", 0.3278, 0.0487, 0.8655], ["Sc", 0.8068, 0.9145, 0.8549], ["O", 0.3206, 0.2772, 0.8833], ["B", 0.0827, 0.1995, 0.9368], ["O", 0.4508, 0.5146, 0.7122], ["Sc", 0.0211, 0.4104, 0.7002], ["Sc", 0.2797, 0.833, 0.5551], ["O", 0.5464, 0.8873, 0.8326], ["O", 0.4443, 0.7788, 0.5477], ["O", 0.6098, 0.7367, 0.7415], ["Sc", 0.9809, 0.8776, 0.5945], ["Sc", 0.7568, 0.0025, 0.7049], ["O", 0.9158, 0.9691, 0.7173], ["O", 0.1752, 0.1793, 0.4983], ["O", 0.357, 0.8292, 0.6893], ["O", 0.441, 0.0679, 0.5652], ["O", 0.7793, 0.54, 0.8122], ["O", 0.9849, 0.4173, 0.5581], ["Sc", 0.142, 0.0572, 0.5345], ["O", 0.9586, 0.9438, 0.8735], ["Sc", 0.3546, 0.9363, 0.9148], ["O", 0.892, 0.6226, 0.6118], ["O", 0.7642, 0.8208, 0.809], ["Sc", 0.766, 0.794, 0.552], ["O", 0.7415, 0.4438, 0.5824], ["Sc", 0.8612, 0.6929, 0.8123], ["O", 0.5057, 0.3999, 0.8233], ["O", 0.5043, 0.1209, 0.7947], ["O", 0.5054, 0.9334, 0.7387], ["O", 0.0991, 0.1416, 0.9029], ["Sc", 0.7871, 0.5916, 0.8963], ["O", 0.9705, 0.5612, 0.7105], ["O", 0.3491, 0.5028, 0.8855], ["O", 0.5822, 0.769, 0.9521], ["O", 0.9498, 0.4013, 0.7881], ["Sc", 0.856, 0.4011, 0.8364], ["O", 0.6708, 0.5463, 0.7331], ["O", 0.3893, 0.7742, 0.8994], ["Sc", 0.4015, 0.0553, 0.6202], ["O", 0.4806, 0.0265, 0.4997], ["O", 0.0549, 0.1739, 0.8296], ["O", 0.4813, 0.208, 0.628], ["O", 0.2243, 0.8558, 0.7719], ["O", 0.8452, 0.8495, 0.9995], ["Sc", 0.246, 0.8195, 0.6468], ["O", 0.8351, 0.0529, 0.8178], ["Sc", 0.2084, 0.1715, 0.8561], ["B", 0.942, 0.6775, 0.7205], ["O", 0.9045, 0.0269, 0.5677], ["Sc", 0.493, 0.6949, 0.597], ["Sc", 0.8992, 0.1145, 0.6203], ["O", 0.377, 0.8826, 0.9756], ["O", 0.0043, 0.6073, 0.5008], ["O", 0.0379, 0.7449, 0.7287], ["O", 0.7764, 0.1055, 0.8933], ["Sc", 0.5563, 0.7968, 0.8876], ["Sc", 0.779, 0.7135, 0.642], ["Sc", 0.6618, 0.9218, 0.6136], ["Sc", 0.9822, 0.5871, 0.5605], ["O", 0.0672, 0.1928, 0.6702], ["O", 0.5169, 0.6004, 0.4876], ["O", 0.3968, 0.4772, 0.6362], ["Sc", 0.2192, 0.209, 0.7073], ["O", 0.5146, 0.9488, 0.6396], ["O", 0.864, 0.7328, 0.8742], ["Sc", 0.5138, 0.4525, 0.7596], ["O", 0.1515, 0.3689, 0.7309], ["Sc", 0.1382, 0.7284, 0.7737], ["Sc", 0.0265, 0.6214, 0.6477], ["O", 0.5567, 0.1782, 0.8697], ["O", 0.9006, 0.8513, 0.468], ["Sc", 0.9477, 0.1167, 0.8671], ["O", 0.5751, 0.1822, 0.9487], ["Sc", 0.7637, 0.0738, 0.5489], ["O", 0.6343, 0.6525, 0.8745], ["Sc", 0.8422, 0.3509, 0.5483], ["Sc", 0.5331, 0.5333, 0.6632], ["B", 0.7965, 0.0698, 0.7811], ["O", 0.9949, 0.9884, 0.6397], ["O", 0.6972, 0.7516, 0.499], ["O", 0.107, 0.5955, 0.5942], ["O", 0.6863, 0.3213, 0.6631], ["B", 0.408, 0.0274, 0.5305], ["O", 0.1148, 0.8861, 0.5579], ["O", 0.7034, 0.8803, 0.8997], ["O", 0.9976, 0.1747, 0.9611], ["O", 0.2322, 0.6007, 0.7525], ["O", 0.5248, 0.6917, 0.6562], ["O", 0.1666, 0.9438, 0.6876], ["Sc", 0.0631, 0.3232, 0.6005], ["O", 0.9976, 0.7811, 0.9462], ["O", 0.0552, 0.9769, 0.4935], ["O", 0.1492, 0.687, 0.8877], ["O", 0.6056, 0.3109, 0.7547], ["O", 0.3448, 0.4583, 0.7757], ["O", 0.8288, 0.1526, 0.7549], ["Sc", 0.6498, 0.0436, 0.9229], ["B", 0.6191, 0.6311, 0.7532], ["Sc", 0.6204, 0.5242, 0.84], ["O", 0.2687, 0.9471, 0.6116], ["Sc", 0.0437, 0.8091, 0.5086], ["O", 0.329, 0.3251, 0.6929], ["O", 0.7336, 0.2843, 0.8292], ["Sc", 0.0155, 0.8704, 0.6875], ["O", 0.9343, 0.5119, 0.8775], ["Sc", 0.9675, 0.1231, 0.7142], ["Sc", 0.2693, 0.3917, 0.924], ["O", 0.2207, 0.5381, 0.819], ["O", 0.7147, 0.0017, 0.7649], ["O", 0.0774, 0.7819, 0.6396], ["O", 0.8686, 0.6657, 0.7535], ["O", 0.7203, 0.0872, 0.6069], ["O", 0.094, 0.1504, 0.5865], ["O", 0.3137, 0.7118, 0.6055], ["Sc", 0.4944, 0.0939, 0.7377], ["Sc", 0.723, 0.2588, 0.8861], ["O", 0.2158, 0.3752, 0.6076], ["O", 0.7175, 0.4413, 0.8816], ["O", 0.8548, 0.3741, 0.7096], ["O", 0.6507, 0.7551, 0.594], ["O", 0.5658, 0.5948, 0.7876], ["B", 0.6704, 0.5131, 0.602], ["Sc", 0.4806, 0.0361, 0.8442], ["Sc", 0.4234, 0.1844, 0.9171], ["Sc", 0.5816, 0.2563, 0.8127], ["Sc", 0.997, 0.3898, 0.9136], ["Sc", 0.7408, 0.8085, 0.9525], ["O", 0.9005, 0.2888, 0.8823], ["O", 0.1321, 0.2998, 0.9434], ["O", 0.1343, 0.4373, 0.8873], ["O", 0.7023, 0.9712, 0.9689], ["Sc", 0.8346, 0.5042, 0.7507], ["O", 0.5702, 0.5461, 0.5915], ["Sc", 0.6294, 0.1818, 0.644], ["O", 0.6935, 0.8781, 0.6735], ["Sc", 0.3318, 0.4027, 0.8369], ["Sc", 0.3513, 0.3101, 0.6362], ["O", 0.3192, 0.0739, 0.947]]}, "structure_after_r2scan": {"lattice_angstrom": [[12.272, 0.0, 0.0], [0.0, 12.272, 0.0], [0.0, 0.0, 34.033]], "sites_fractional": [["Ga", 0.975, 0.9593, 0.4456], ["Ga", 0.209, 0.2159, 0.4511], ["Ga", 0.9569, 0.4908, 0.4623], ["Ga", 0.2718, 0.7623, 0.4525], ["Ga", 0.459, 0.9652, 0.4493], ["Ga", 0.787, 0.2629, 0.4625], ["Ga", 0.5057, 0.5171, 0.443], ["Ga", 0.7708, 0.7664, 0.4503], ["Sb", 0.1096, 0.3783, 0.414], ["Sb", 0.3612, 0.1175, 0.4072], ["Sb", 0.1285, 0.8654, 0.4031], ["Sb", 0.3614, 0.6203, 0.4018], ["Sb", 0.6299, 0.3625, 0.4131], ["Sb", 0.8744, 0.1233, 0.4099], ["Sb", 0.6253, 0.8803, 0.4072], ["Sb", 0.8655, 0.6151, 0.4066], ["Ga", 0.0007, 0.2498, 0.3631], ["Ga", 0.245, 0.9963, 0.3588], ["Ga", 0.9958, 0.7404, 0.3613], ["Ga", 0.2378, 0.4881, 0.361], ["Ga", 0.4974, 0.2469, 0.3635], ["Ga", 0.7485, 0.0025, 0.3613], ["Ga", 0.5008, 0.75, 0.3616], ["Ga", 0.7427, 0.4928, 0.3616], ["Sb", 0.125, 0.125, 0.3155], ["Sb", 0.375, 0.375, 0.3155], ["Sb", 0.125, 0.625, 0.3155], ["Sb", 0.375, 0.875, 0.3155], ["Sb", 0.625, 0.125, 0.3155], ["Sb", 0.875, 0.375, 0.3155], ["Sb", 0.625, 0.625, 0.3155], ["Sb", 0.875, 0.875, 0.3155], ["Ga", 0.0, 0.0, 0.2704], ["Ga", 0.25, 0.25, 0.2704], ["Ga", 0.0, 0.5, 0.2704], ["Ga", 0.25, 0.75, 0.2704], ["Ga", 0.5, 0.0, 0.2704], ["Ga", 0.75, 0.25, 0.2704], ["Ga", 0.5, 0.5, 0.2704], ["Ga", 0.75, 0.75, 0.2704], ["Sb", 0.125, 0.375, 0.2254], ["Sb", 0.375, 0.125, 0.2254], ["Sb", 0.125, 0.875, 0.2254], ["Sb", 0.375, 0.625, 0.2254], ["Sb", 0.625, 0.375, 0.2254], ["Sb", 0.875, 0.125, 0.2254], ["Sb", 0.625, 0.875, 0.2254], ["Sb", 0.875, 0.625, 0.2254], ["Ga", 0.0, 0.25, 0.1803], ["Ga", 0.25, 0.0, 0.1803], ["Ga", 0.0, 0.75, 0.1803], ["Ga", 0.25, 0.5, 0.1803], ["Ga", 0.5, 0.25, 0.1803], ["Ga", 0.75, 0.0, 0.1803], ["Ga", 0.5, 0.75, 0.1803], ["Ga", 0.75, 0.5, 0.1803], ["Sb", 0.125, 0.125, 0.1352], ["Sb", 0.375, 0.375, 0.1352], ["Sb", 0.125, 0.625, 0.1352], ["Sb", 0.375, 0.875, 0.1352], ["Sb", 0.625, 0.125, 0.1352], ["Sb", 0.875, 0.375, 0.1352], ["Sb", 0.625, 0.625, 0.1352], ["Sb", 0.875, 0.875, 0.1352], ["Ga", 0.0042, 0.0035, 0.088], ["Ga", 0.2538, 0.2474, 0.0886], ["Ga", 0.0059, 0.4964, 0.0906], ["Ga", 0.2455, 0.7581, 0.0872], ["Ga", 0.4977, 0.0036, 0.0923], ["Ga", 0.7396, 0.2589, 0.0878], ["Ga", 0.5064, 0.4992, 0.0858], ["Ga", 0.7551, 0.7407, 0.0904], ["Sb", 0.1246, 0.3725, 0.0423], ["Sb", 0.401, 0.1417, 0.044], ["Sb", 0.139, 0.898, 0.0381], ["Sb", 0.3879, 0.6433, 0.0425], ["Sb", 0.6416, 0.3924, 0.0328], ["Sb", 0.8715, 0.1355, 0.0462], ["Sb", 0.6166, 0.8676, 0.0521], ["Sb", 0.9, 0.6332, 0.0455], ["Ga", 0.9677, 0.2795, 0.9979], ["Ga", 0.3121, 0.0037, 0.996], ["Ga", 0.9868, 0.7915, 0.9977], ["Ga", 0.252, 0.5171, 0.0063], ["Ga", 0.514, 0.2621, 0.9871], ["Ga", 0.7691, 0.9719, 0.0141], ["Ga", 0.491, 0.7904, 0.9929], ["Ga", 0.8151, 0.5124, 0.9897], ["O", 0.7033, 0.5165, 0.6388], ["O", 0.8274, 0.1156, 0.6737], ["Sc", 0.0851, 0.2681, 0.784], ["O", 0.028, 0.6673, 0.8127], ["Sc", 0.0905, 0.5527, 0.8514], ["O", 0.624, 0.1026, 0.6988], ["O", 0.3328, 0.0696, 0.7262], ["O", 0.9086, 0.401, 0.9685], ["O", 0.8607, 0.3842, 0.4831], ["O", 0.2772, 0.1282, 0.6453], ["O", 0.5053, 0.962, 0.9022], ["O", 0.2065, 0.7496, 0.5006], ["O", 0.7841, 0.6176, 0.9512], ["Sc", 0.8185, 0.3749, 0.6384], ["Sc", 0.7319, 0.237, 0.716], ["O", 0.8933, 0.7054, 0.6802], ["O", 0.2571, 0.5314, 0.9538], ["O", 0.411, 0.8227, 0.4611], ["O", 0.6867, 0.9136, 0.5474], ["O", 0.8716, 0.2488, 0.5974], ["Sc", 0.0145, 0.7819, 0.8906], ["B", 0.2677, 0.5123, 0.7775], ["O", 0.8192, 0.823, 0.6073], ["Sc", 0.1424, 0.0446, 0.6338], ["Sc", 0.2915, 0.4497, 0.7042], ["O", 0.2948, 0.969, 0.5242], ["O", 0.9301, 0.744, 0.5458], ["O", 0.2283, 0.2734, 0.8131], ["Sc", 0.5235, 0.7453, 0.4983], ["O", 0.0906, 0.1428, 0.7471], ["O", 0.7717, 0.1999, 0.5126], ["Sc", 0.5235, 0.8109, 0.6862], ["Sc", 0.2424, 0.5135, 0.6145], ["O", 0.1666, 0.5117, 0.667], ["O", 0.985, 0.3955, 0.6389], ["Sc", 0.2949, 0.63, 0.9053], ["Sc", 0.2897, 0.9073, 0.7257], ["O", 0.3992, 0.3039, 0.954], ["Sc", 0.6194, 0.8422, 0.7793], ["O", 0.3279, 0.0375, 0.8654], ["Sc", 0.8093, 0.8901, 0.8528], ["O", 0.3204, 0.2665, 0.8815], ["B", 0.0806, 0.1936, 0.9361], ["O", 0.456, 0.4877, 0.7104], ["Sc", 0.0312, 0.3945, 0.6947], ["Sc", 0.2757, 0.8184, 0.5522], ["O", 0.5459, 0.8705, 0.8313], ["O", 0.4399, 0.7655, 0.5468], ["O", 0.6119, 0.7151, 0.7383], ["Sc", 0.977, 0.8547, 0.5915], ["Sc", 0.7556, 0.9793, 0.7028], ["O", 0.9151, 0.9478, 0.7148], ["O", 0.1671, 0.1668, 0.4967], ["O", 0.3561, 0.8067, 0.6858], ["O", 0.4276, 0.0574, 0.5634], ["O", 0.7796, 0.5242, 0.8109], ["O", 0.9801, 0.3968, 0.5541], ["Sc", 0.1353, 0.041, 0.532], ["O", 0.9592, 0.9314, 0.873], ["Sc", 0.3551, 0.9259, 0.9144], ["O", 0.8878, 0.6018, 0.6082], ["O", 0.7619, 0.7986, 0.8069], ["Sc", 0.7631, 0.7722, 0.5488], ["O", 0.7355, 0.4232, 0.5797], ["Sc", 0.8627, 0.6733, 0.8083], ["O", 0.5096, 0.3818, 0.8222], ["O", 0.5063, 0.102, 0.7929], ["O", 0.5033, 0.9098, 0.7365], ["O", 0.0964, 0.132, 0.9031], ["Sc", 0.7885, 0.5841, 0.8944], ["O", 0.9633, 0.5392, 0.7051], ["O", 0.3474, 0.4926, 0.8823], ["O", 0.5792, 0.7587, 0.951], ["O", 0.9497, 0.3861, 0.7865], ["Sc", 0.858, 0.3886, 0.8352], ["O", 0.6737, 0.5239, 0.7318], ["O", 0.3879, 0.7647, 0.8985], ["Sc", 0.3978, 0.0316, 0.6183], ["O", 0.4748, 0.0188, 0.4985], ["O", 0.0511, 0.1616, 0.8296], ["O", 0.4792, 0.1839, 0.6278], ["O", 0.2243, 0.8264, 0.7681], ["O", 0.8475, 0.8502, 0.9958], ["Sc", 0.244, 0.7956, 0.6437], ["O", 0.8262, 0.0319, 0.8169], ["Sc", 0.2052, 0.1599, 0.8555], ["B", 0.9397, 0.6558, 0.7162], ["O", 0.8991, 0.0043, 0.565], ["Sc", 0.4874, 0.6733, 0.5947], ["Sc", 0.8946, 0.091, 0.6173], ["O", 0.3765, 0.8764, 0.9753], ["O", 0.0029, 0.59, 0.4979], ["O", 0.0394, 0.7182, 0.7236], ["O", 0.7802, 0.101, 0.8944], ["Sc", 0.5551, 0.7854, 0.8863], ["Sc", 0.7738, 0.6914, 0.6388], ["Sc", 0.6587, 0.899, 0.6102], ["Sc", 0.9787, 0.5666, 0.557], ["O", 0.069, 0.1631, 0.67], ["O", 0.5075, 0.5924, 0.4869], ["O", 0.3831, 0.454, 0.6398], ["Sc", 0.2147, 0.1819, 0.7066], ["O", 0.5119, 0.9234, 0.636], ["O", 0.87, 0.7224, 0.8708], ["Sc", 0.5193, 0.4313, 0.7585], ["O", 0.1505, 0.3431, 0.729], ["Sc", 0.1399, 0.6978, 0.769], ["Sc", 0.0203, 0.6013, 0.6444], ["O", 0.5581, 0.1601, 0.8684], ["O", 0.8968, 0.8389, 0.4654], ["Sc", 0.9451, 0.103, 0.8678], ["O", 0.5768, 0.1771, 0.9467], ["Sc", 0.7592, 0.0534, 0.5458], ["O", 0.6361, 0.6412, 0.8726], ["Sc", 0.8359, 0.3311, 0.5452], ["Sc", 0.5312, 0.5108, 0.6606], ["B", 0.7911, 0.0458, 0.7795], ["O", 0.9909, 0.9647, 0.6367], ["O", 0.6941, 0.7345, 0.4958], ["O", 0.1022, 0.5714, 0.5917], ["O", 0.6861, 0.298, 0.6609], ["B", 0.3992, 0.0161, 0.5283], ["O", 0.11, 0.8686, 0.5551], ["O", 0.7052, 0.8688, 0.8985], ["O", 0.9933, 0.1741, 0.9602], ["O", 0.2359, 0.5725, 0.7462], ["O", 0.5234, 0.6695, 0.6537], ["O", 0.1654, 0.9199, 0.6842], ["Sc", 0.0585, 0.3018, 0.595], ["O", 0.0102, 0.771, 0.9461], ["O", 0.0497, 0.9611, 0.4918], ["O", 0.1491, 0.6741, 0.8842], ["O", 0.6112, 0.2909, 0.7536], ["O", 0.349, 0.4355, 0.7737], ["O", 0.8242, 0.1283, 0.7533], ["Sc", 0.6496, 0.0353, 0.9203], ["B", 0.6223, 0.6102, 0.7509], ["Sc", 0.6222, 0.5098, 0.8388], ["O", 0.2668, 0.9221, 0.608], ["Sc", 0.0402, 0.7926, 0.5054], ["O", 0.3266, 0.2953, 0.6912], ["O", 0.735, 0.2738, 0.8293], ["Sc", 0.0135, 0.848, 0.6848], ["O", 0.9357, 0.5021, 0.8756], ["Sc", 0.9648, 0.1026, 0.7134], ["Sc", 0.2695, 0.3817, 0.9222], ["O", 0.2196, 0.5215, 0.8137], ["O", 0.7125, 0.9761, 0.7625], ["O", 0.0752, 0.7592, 0.6362], ["O", 0.8694, 0.6446, 0.7499], ["O", 0.7169, 0.0637, 0.6043], ["O", 0.087, 0.1293, 0.5848], ["O", 0.3111, 0.684, 0.6043], ["Sc", 0.493, 0.0702, 0.7362], ["Sc", 0.7267, 0.2535, 0.8866], ["O", 0.2134, 0.3498, 0.6035], ["O", 0.7198, 0.4324, 0.8815], ["O", 0.8594, 0.3492, 0.707], ["O", 0.6465, 0.7306, 0.5903], ["O", 0.5687, 0.5765, 0.7855], ["B", 0.6653, 0.4891, 0.6007], ["Sc", 0.4801, 0.0204, 0.843], ["Sc", 0.4243, 0.1752, 0.9151], ["Sc", 0.586, 0.2371, 0.8117], ["Sc", 0.9965, 0.3822, 0.9126], ["Sc", 0.7362, 0.8018, 0.9521], ["O", 0.9, 0.2809, 0.8821], ["O", 0.1339, 0.2918, 0.9424], ["O", 0.1344, 0.4242, 0.885], ["O", 0.6927, 0.9629, 0.9679], ["Sc", 0.8389, 0.4813, 0.7473], ["O", 0.561, 0.5184, 0.5925], ["Sc", 0.6282, 0.158, 0.6425], ["O", 0.6909, 0.8572, 0.6701], ["Sc", 0.3333, 0.3881, 0.8348], ["Sc", 0.3468, 0.2818, 0.6343], ["O", 0.3243, 0.0662, 0.9461]]}, "definitions": "The barrier for holes is the channel's valence edge less the insulator's, and that for electrons is the insulator's conduction edge less the channel's. By our own rule, the glass's valence edge passes over one filled level for every 20 anions, which in oxides usually puts it 0.2 to 0.7 eV under the highest, and with nitrogen can put it further. Its conduction edge passes over up to as many empty levels that are spread over fewer than ten atoms.", "run_times": ["r²SCAN and HSE06 on the channel's crystal in our DFT code (8 atoms): 64 s on 16 vCPUs (AMD EPYC).", "melt, quench and vibrations of the glass with PET-MAD, 6 runs (105 atoms): 1,580 to 1,895 s each on 4 vCPUs (AMD EPYC).", "r²SCAN relaxation of the glass in our DFT code, 6 runs (105 atoms): 182 to 604 s each on 16 vCPUs (AMD EPYC, Intel Xeon).", "levels of the glass in our DFT code, once with HSE06 and twice with dielectric-dependent PBE0, 6 runs (105 atoms): 257 to 541 s each on 16 vCPUs (AMD EPYC, Intel Xeon).", "melt and quench of the insulator on the channel with PET-MAD, 10 runs (265 atoms): 1,085 to 3,326 s each on 16 vCPUs (AMD EPYC, Intel Xeon).", "r²SCAN relaxation of the stack in our DFT code, 10 runs (265 atoms): 311 to 919 s each on 16 vCPUs (AMD EPYC, Intel Xeon)."]}